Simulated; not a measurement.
{"formula": "Na2Ti6O13", "space_group": "C2/m", "property": "an insulator's quasiparticle gap, as photoemission measures it", "method": {"name": "G₀W₀, starting from the crystal as relaxed in r²SCAN", "program": "dft", "settings": {"start": "HSE06"}, "as_run": ["G₀W₀ from HSE06, by the DFT code, on the structure that r²SCAN relaxed in the DFT code, with the screening's full dependence on frequency and without spin–orbit coupling or phonons."], "by_quantity": ["band gap, least direct gap: G₀W₀ from HSE06"], "in_general": "One step of many-body perturbation theory corrects a starting functional's band edges for screened exchange and correlation. Excitons, phonons and spin–orbit coupling, which usually lower absorption edges, are left out. Started from r²SCAN it averaged 0.1 eV above 24 simple solids' measured gaps, and started from HSE06 0.3, scattering by 0.2. Those tests extrapolated the basis, where this calculation takes the DFT code's correction for it, and their errors needn't hold where compact d or f levels form a band edge. The DFT code calculates the quasiparticle levels. Our own scripts extrapolate them in k-points, apply the DFT code's correction for the incomplete basis, interpolate the corrections onto the crystal's denser bands, and for heavy atoms may estimate spin–orbit coupling from its effect in r²SCAN."}, "notes": ["G₀W₀ from HSE06, by the DFT code, on the structure that r²SCAN relaxed in the DFT code, with the screening's full dependence on frequency and without spin–orbit coupling or phonons."], "caution": "Some of these results are doubtful; see the notes after them.", "values": {"band_gap_by_G₀W₀_from_HSE06_in_eV": 5.18, "least_direct_gap_by_G₀W₀_from_HSE06_in_eV": 5.18, "excess_of_the_least_direct_gap_over_the_band_gap_by_G₀W₀_from_HSE06_in_eV": 0}, "structure": {"cell": {"a": 15.103, "b": 3.727, "c": 9.204, "beta": 98.97}, "sites": [["Na", "4i", 0.4618, 0, 0.2667], ["Ti", "4i", 0.1148, 0, 0.0956], ["Ti", "4i", 0.1655, 0, 0.4356], ["Ti", "4i", 0.227, 0, 0.7696], ["O", "2a", 0, 0, 0], ["O", "4i", 0.0699, 0, 0.2917], ["O", "4i", 0.1262, 0, 0.6141], ["O", "4i", 0.1625, 0, 0.9127], ["O", "4i", 0.2407, 0, 0.2464], ["O", "4i", 0.2974, 0, 0.571], ["O", "4i", 0.3557, 0, 0.8819]], "relaxed_in": "r²SCAN", "starting_structure": "a measured one from the Crystallography Open Database"}, "notes_on_the_results": {"notes": ["Band gap by G₀W₀: 5.18 eV, direct, at a point near k = (1, 0.33, 0). Other k-points, in another valley or along a flat band, lie so near an edge in energy that whether the gap is direct is too close to tell. Taken at face value, the valence band is about as high at a point near k = (0.47, 0.39, −0.2) as at a point near k = (1, 0.33, 0), and the conduction band is 0.02 eV higher at a point near k = (1.1, 0.33, −0.4) than at a point near k = (1, 0.33, 0). Here k is in the reciprocal axes of the conventional cell.", "In HSE06, G₀W₀'s two edge states lie 4.66 eV apart. With bare exact exchange in place of HSE06's exchange and correlation they would lie 15.4 eV apart, so screening takes back 10.3 eV. The quasiparticles' weights Z are 0.76 at the top and 0.77 at the bottom.", "Convergence: 24 k-points, with the screening and the empty bands cut off at 100 eV, give an unconverged 5.28 eV between the final edge states. Extrapolating the mesh, from 12 and 24 points, changes that by −0.01 eV. The DFT code's own correction for the incomplete basis, taken from two further runs on that finer mesh, one without it and one with it and with the program's own choice of bands and screening cutoff, changes those states' separation by −0.09 eV. An edge lies between the mesh's points, where the correction is interpolated. The numerical error is about ±0.25 eV, mostly from the basis. That error's share from the basis isn't measured for this crystal, but is taken as 40% of the correction, and at least 0.25 eV.", "The compact d levels of Ti converge very slowly with the basis in GW, so where they form a band edge, the gap rests on the DFT code's correction for that basis, and may be off by a few tenths of an eV. But its accuracy isn't established for Ti, where the error may be larger."], "on_the_method": {"caveats": ["The compact d levels of Ti converge very slowly with the basis in GW, so where they form a band edge, the gap rests on the DFT code's correction for that basis, and may be off by a few tenths of an eV. But its accuracy isn't established for Ti, where the error may be larger.", "An edge lies between the mesh's points, where the correction is interpolated. The numerical error is about ±0.25 eV, mostly from the basis. That error's share from the basis isn't measured for this crystal, but is taken as 40% of the correction, and at least 0.25 eV."], "uncertainty_of_the_calculation": {"band gap": "0.25 eV"}}}, "run_times": {"this_calculation": ["G₀W₀@HSE06 quasiparticle energies with their ground state, 2 runs (21 atoms, 665 bands, 100 eV screening cutoff): 24 s (12 k-points) and 50 s (24 k-points) on 16 vCPUs (AMD EPYC).", "G₀W₀@HSE06 quasiparticle energies without the basis correction, with their ground state (21 atoms, 24 k-points, 665 bands, 100 eV screening cutoff): 56 s on 16 vCPUs (Intel Xeon).", "G₀W₀@HSE06 quasiparticle energies with the basis correction, with their ground state (21 atoms, 24 k-points, 478 bands, 100 eV screening cutoff): 61 s on 16 vCPUs (Intel Xeon).", "r²SCAN single point with band energies (21 atoms, 48 k-points, bands at 5 k-points): 17 s on 4 vCPUs (Intel Xeon Platinum 8175M).", "Together these used 52 vCPU-minutes."]}}